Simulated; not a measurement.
{"formula": "SrNiBi2", "space_group": "P4/nmm", "property": "Bader charges", "method": {"name": "r²SCAN+rVV10, with Bader's analysis of the density", "program": "our DFT code", "known_error": "In our tests on over 100 crystals, our DFT code's and VASP's mean charges of an element differed by 0.01 e in the median, and by about 0.3 e at most, in perchlorates, where our DFT code's match a calculation with all the electrons."}, "notes": ["Sites are numbered by element in the order of the structure's list, and are given only where an element's atoms differ by 0.05 e or more.", "A Bader charge is not an oxidation state: in a salt it's usually smaller, and in an alloy it also counts how the atoms share the space.", "Our own script averages the atoms' charges, and gives any maximum of the density on a bond between two like atoms of a non-metal or metalloid to those atoms.", "Electrons between the atoms, as in an electride, count as an atom's unless the density has a maximum there.", "The values leave out spin–orbit coupling."], "structure": {"origin_choice": 2, "cell": {"a": 4.572, "c": 10.392}, "sites": [["Sr", "2c", 0.25, 0.25, 0.2426], ["Ni", "2a", 0.75, 0.25, 0], ["Bi", "2b", 0.75, 0.25, 0.5], ["Bi", "2c", 0.25, 0.25, 0.8789]], "relaxed_in": "r²SCAN+rVV10", "starting_structure": "a calculated one from the Alexandria database"}, "values": {"mean_charges_e": {"Sr": 1.36, "Ni": -0.29, "Bi": -0.54}, "charges_of_unlike_sites_e": {"Bi1": -0.59, "Bi2": -0.49}, "mean_basin_volumes_Å3": {"Sr": 19.8, "Ni": 16.6, "Bi": 36.1}}, "ground_state": {"method": "r²SCAN+rVV10", "program": "our DFT code", "energy_above_hull_meV_per_atom": 84, "magnetic_order": "none"}, "run_times": {"this_property": ["Our DFT code, r²SCAN+rVV10 single point with Bader charges (8 atoms, 384 k-points): 60 s on 4 vCPUs (Intel Xeon)."]}}